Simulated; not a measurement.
{"formula": "Hg7InS6Cl5", "space_group": "P-1", "property": "relaxed structure and ground state", "method": {"name": "rev-vdW-DF2", "program": "VASP 6.6.1", "in_general": "The crystal is relaxed with density functional theory in VASP, a plane-wave PAW code, using rev-vdW-DF2, a nonlocal van der Waals functional, with spin. DFT starts from a learned potential's guess (PET-MAD or PET-OMat) where that lies near the starting structure, and from the starting structure too where the guess goes far. A few collinear magnetic orders are tried wherever a moment survives, and the relaxation keeps the starting symmetry unless such an order lowers it. All this is at 0 K, for perfectly ordered crystals, without zero-point energy, spin–orbit coupling or a Hubbard U. VASP gives the energies, forces and stresses, and our own optimiser moves the atoms and the cell, with the stress corrected for the finite cutoff."}, "structure": {"cell": {"a": 7.485, "b": 10.505, "c": 13.85, "alpha": 109.15, "beta": 105.4, "gamma": 93.27}, "sites": [["Hg", "1a", 0, 0, 0], ["Hg", "1h", 0.5, 0.5, 0.5], ["Hg", "2i", 0.0231, 0.389, 0.6601], ["Hg", "2i", 0.2154, 0.3662, 0.9418], ["Hg", "2i", 0.2817, 0.1177, 0.5616], ["Hg", "2i", 0.3106, 0.71, 0.9393], ["Hg", "2i", 0.3726, 0.9586, 0.2294], ["Hg", "2i", 0.376, 0.4582, 0.2289], ["In", "2i", 0.1166, 0.8616, 0.6781], ["S", "2i", 0.0424, 0.4994, 0.8504], ["S", "2i", 0.1327, 0.2873, 0.5063], ["S", "2i", 0.1302, 0.8323, 0.0658], ["S", "2i", 0.3625, 0.6249, 0.392], ["S", "2i", 0.3677, 0.2678, 0.0713], ["S", "2i", 0.3927, 0.9266, 0.6018], ["Cl", "2i", 0.0255, 0.9212, 0.3263], ["Cl", "2i", 0.1389, 0.2064, 0.2487], ["Cl", "2i", 0.2553, 0.6419, 0.6663], ["Cl", "2i", 0.324, 0.9726, 0.8686], ["Cl", "2i", 0.4871, 0.3207, 0.8312]], "relaxed_in": "rev-vdW-DF2", "starting_structure": "a measured one from the Crystallography Open Database", "before_relaxation": {"space_group": "P-1", "cell": {"a": 7.374, "b": 10.452, "c": 13.752, "alpha": 109.41, "beta": 105.26, "gamma": 93.75}, "sites": [["Hg", "1a", 0, 0, 0], ["Hg", "1h", 0.5, 0.5, 0.5], ["Hg", "2i", 0.0148, 0.3855, 0.6596], ["Hg", "2i", 0.2109, 0.3607, 0.9411], ["Hg", "2i", 0.2867, 0.1203, 0.5649], ["Hg", "2i", 0.3077, 0.7033, 0.9374], ["Hg", "2i", 0.3717, 0.9579, 0.2282], ["Hg", "2i", 0.3756, 0.4559, 0.2281], ["In", "2i", 0.1152, 0.8596, 0.675], ["S", "2i", 0.0421, 0.4943, 0.851], ["S", "2i", 0.1317, 0.2855, 0.5098], ["S", "2i", 0.1322, 0.8337, 0.0635], ["S", "2i", 0.3645, 0.6214, 0.3912], ["S", "2i", 0.3704, 0.2683, 0.071], ["S", "2i", 0.3945, 0.9292, 0.6024], ["Cl", "2i", 0.0248, 0.9227, 0.3256], ["Cl", "2i", 0.1414, 0.2077, 0.2518], ["Cl", "2i", 0.2512, 0.6418, 0.6649], ["Cl", "2i", 0.3202, 0.9719, 0.8652], ["Cl", "2i", 0.4873, 0.3219, 0.8307]]}}, "values": {"volume_Å3_per_atom": 25.77, "density_g_per_cm3": 6.4, "formation_energy_eV_per_atom": -0.509, "band_gap_eV": 1.42, "least_direct_gap_eV": 1.44, "magnetic_order": "none"}, "measured": ["Measured at an unlisted temperature: a = 7.374 Å, b = 10.452 Å, c = 13.752 Å, α = 109.41°, β = 105.26° and γ = 93.75° (Liu et al., Inorganic Chemistry, 2012; COD 4328966). The relaxed volume is 3.0% larger. In the measured cell, the relaxed fractional coordinates put every atom within 0.07 Å of its measured place."], "notes_on_the_results": {"notes": ["Relaxed Hg₇InS₆Cl₅: space group P-1, 38 atoms in the primitive cell, 25.77 Å³ per atom, 6.40 g/cm³", "Neighbours: Hg1 and Hg2 have 2 S at 2.37 to 2.38 Å (180° apart) [2 more S at 3.48 to 3.51 Å]. Hg3 has 3 S (1 at 2.43, 1 at 2.47 and 1 at 2.77 Å, the nearest two 158° apart) and 1 Cl at 3.06 Å [HgS₃Cl, with angles of 80 to 158°; 1 more Cl at 3.33 Å]. Hg4 has 3 S (1 at 2.39, 1 at 2.42 and 1 at 3.19 Å, the nearest two 166° apart) and 1 Cl at 2.83 Å [HgS₃Cl, with angles of 79 to 166°; 1 more S at 3.82 Å]. Hg5 has 2 S at 2.38 and 2.39 Å (172° apart) and 2 Cl at 3.17 and 3.22 Å [HgS₂Cl₂, all to one side, with angles of 82 to 172°; 1 more Cl at 3.49 Å]. Hg6 has 3 S (1 at 2.45, 1 at 2.55 and 1 at 2.61 Å) and 2 Cl at 3.22 and 3.27 Å [1 more Cl at 3.51 Å]. Hg7 has 2 S at 2.39 and 2.40 Å (176° apart) and 4 Cl (2 at 3.10, 1 at 3.20 and 1 at 3.28 Å). Hg8 has 3 S (1 at 2.39, 1 at 2.41 and 1 at 3.14 Å, the nearest two 172° apart) and 3 Cl (1 at 2.93, 1 at 3.17 and 1 at 3.23 Å). In has 4 Cl (1 at 2.52, 2 at 2.56 and 1 at 2.58 Å) and 2 S at 2.64 and 2.71 Å [InCl₄S₂ octahedron, angles 82 to 99°]. S1 and S3 have 4 Hg (3 at 2.38 to 2.61 and 1 at 3.14 to 3.19 Å). S2 and S6 have 2 Hg at 2.38 to 2.43 Å and 1 In at 2.64 to 2.71 Å. S4 has 3 Hg (1 at 2.37, 1 at 2.39 and 1 at 2.77 Å, the nearest two 94° apart). S5 has 3 Hg (1 at 2.41, 1 at 2.42 and 1 at 2.45 Å). Cl1 has 1 In at 2.58 Å and 4 Hg at 3.17 to 3.33 Å. Cl2 has 1 In at 2.56 Å and 3 Hg (1 at 3.20, 1 at 3.23 and 1 at 3.25 Å). Cl3 and Cl4 have 1 In at 2.52 to 2.56 Å and 2 Hg at 3.06 to 3.22 Å. Cl5 has 4 Hg at 2.83 to 3.27 Å. The shortest Hg–Hg distance is 3.49 Å and Hg–In 3.85 Å.", "Formation energy: −0.509 eV per atom, from β-Hg (space group I4/mmm; rev-vdW-DF2 puts this form 18 meV per atom lower than α-Hg), tetragonal In (space group I4/mmm), orthorhombic S₈ (space group Fddd) and Cl₂ molecules.", "Magnetism: no moments survive from a start with parallel spins.", "Band gap (rev-vdW-DF2): 1.42 eV, indirect, from the zone-boundary point k = (0, 0.5, −0.5) to Γ. The least direct gap is 1.44 eV, at Γ. Here k is in the reciprocal axes of the conventional cell."]}, "run_times": {"this_calculation": ["The learned potential PET-MAD, first guess at the structure, which DFT may not use (38 atoms): 15 s on 4 vCPUs (AMD EPYC).", "VASP, rev-vdW-DF2 single point (38 atoms, 6 k-points, spin-polarised, light settings): 5.7 min on 32 vCPUs (AMD EPYC).", "The learned potential PET-OMat, finite-difference Hessian to precondition DFT's relaxation, 2 runs (38 atoms): 19 to 22 s each on 4 vCPUs (AMD EPYC).", "VASP, rev-vdW-DF2 relaxation, 2 runs (38 atoms): 16 min (6 k-points, 4 steps) and 49 min (36 k-points, 3 steps) on 32 vCPUs (AMD EPYC).", "VASP, rev-vdW-DF2 single point with band energies (38 atoms, 12 k-points, bands at 103 k-points): 1.7 h on 32 vCPUs (Intel Xeon).", "Together these used 92 vCPU-hours."]}}